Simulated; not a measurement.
{"material": "amorphous SiO₂/largely crystalline HfO₂ with an oxide layer of 75% Dy and 25% La", "family": "dipole layers between amorphous silica and largely crystalline hafnia", "design": {"dopant": "La", "codopant": "Dy", "share": 75}, "added_cations_1e14_per_cm2": {"Dy": 5.44, "La": 1.81}, "method": "Learned potentials made this structure. NEP89 quenched the two films, and PET-MAD relaxed them, and then, with every mass set to 25 u, melted the middle of the stack at 5000 K, held it at 3200 K for 4.5 ps, cooled it to 1400 K in 9 ps and then to 100 K, and relaxed it. r²SCAN in our DFT code at 500 eV (PAW, Γ point, dipole correction) then relaxed it for up to 12 steps, towards 0.12 eV/Å. Atoms tagged 0 stayed where the potentials put them, and those tagged 2 moved as one body. The undoped stacks' and crystalline oxides' values were calculated beforehand in our DFT code, with the same PAW files. A threshold shift is the vacuum step of a blank, which is the same stack with a layer of HfO₂, less this stack's. The learned potential is poor for open 4f shells, so it melted Y in place of Dy, and only the DFT relaxation tells the two apart. There Dy is trivalent, with its 4f electrons held in the core, so their levels are left out of the gap.", "check_against_measurements": "This method missed its check: for six elements, differences between mean shifts were 0.32 V off, where 0.25 was allowed and predicting no change gives 0.44. That supports a large change's direction, and not its size. The other quantities are unchecked. Measured with Dy alone, in other stacks: about −0.25 V from a 1 nm cap, of which an unknown share reached the interface (Van Elshocht et al., Journal of Vacuum Science and Technology B 27, 209, 2009).", "limits": "There is no silicon channel, gate metal or fixed charge, and the layer was put at the interface by hand. The potentials have no explicit long-range electrostatics. PET-MAD's energies favour large dipoles more than r²SCAN's do, so it probably exaggerates differences between layers. The slab's free faces can set its gap. The melt's height is fixed by an assumed volume for each oxide, which the added thickness mostly repeats.", "note": "This is one small glass. Its step scatters from glass to glass by 0.6 to 1.2 V, depending on the layer, so only the mean of many is a prediction. A state's shares are as our DFT code divides it among the atoms, and another division would give other shares.", "caution": "Some of these results are doubtful; see the notes after them.", "zero_of_the_shifts": "The blank only adds HfO₂ to HfO₂, which should shift nothing, yet its vacuum step lies 0.26 ± 0.05 V from that of the stack with no layer, for an unknown cause. So the zero of these shifts is unsure by about that much, and those from the blank were mostly more negative than the measured ones.", "threshold_shift_of_all_cells_V": {"mean": -0.403, "standard_error": 0.076, "cells": 128, "mean_from_the_stack_with_no_layer": -0.138}, "r2SCAN": {"vacuum_step_hafnia_less_silica_eV": -0.617, "slab_gap_eV": 4.294, "highest_filled_state_shares": {"O": 0.95, "Si": 0.0, "Hf": 0.05, "Dy": 0.0, "La": 0.0}, "lowest_empty_state_shares": {"O": 0.42, "Si": 0.01, "Hf": 0.53, "Dy": 0.04, "La": 0.01}, "threshold_shift_V": -1.079, "largest_force_left_eV_per_angstrom": 0.112, "dopants": {"Dy": {"effective_coordination_number": 4.88, "oxygen_bond_angstrom": 2.249, "share_of_its_oxygens_on_Si": 0.43, "share_of_its_oxygens_on_Hf": 0.67}, "La": {"effective_coordination_number": 6.15, "oxygen_bond_angstrom": 2.478, "share_of_its_oxygens_on_Si": 0.4, "share_of_its_oxygens_on_Hf": 0.73}}, "Si_O_Si_bridges": 41, "oxygens_on_one_Si": 14, "O_O_bonds": 0}, "structure_from_the_learned_potentials": {"cell_angstrom": [10.5, 10.5, 29.0], "elements": "O O O O O Si Si O O O O O O O Si O O Si O O O Si Si Si Si O O Si O O O Si O Si O O O O O O O Si O O O Si O Si O O Si Si O O Si O Si O O Si Si O O O Si O Si O O Si O Si O O O O Hf Hf O Hf Hf O O O O O O O O Hf O O Hf Hf O Hf O Hf Hf O O O Hf O Hf Hf O Hf O Hf O O O O Hf O Hf Hf O Hf O Hf O Hf O O O O O O O O O O O O O O O Hf Hf Hf O O Dy O O O Dy Dy O Dy O La O Dy O O O O Dy O O La", "tags": "00010000110000011110000101110100111110010010011010111110110100111001111021121221221111122221212221111121122211212212122211121112221211222121211211111111111111111111", "positions_angstrom": [[8.595, 2.858, 5.081], [7.49, 2.323, 7.391], [4.572, 2.184, 7.675], [3.486, 9.971, 13.128], [8.938, 7.068, 8.332], [7.246, 3.088, 5.982], [4.482, 1.883, 6.086], [7.182, 4.684, 6.264], [7.573, 2.694, 11.964], [4.972, 8.15, 9.015], [0.291, 10.341, 7.745], [3.583, 8.041, 5.629], [9.866, 8.601, 6.039], [5.073, 6.066, 6.193], [10.054, 2.414, 5.683], [0.296, 3.374, 10.891], [1.179, 8.842, 12.223], [4.91, 1.653, 9.167], [3.4, 4.774, 9.832], [5.875, 2.416, 5.402], [7.478, 7.368, 6.231], [3.532, 6.531, 6.233], [8.811, 2.454, 8.313], [3.462, 4.403, 13.944], [6.568, 6.095, 6.768], [8.343, 3.513, 9.44], [5.003, 0.07, 9.103], [4.613, 5.006, 10.912], [2.935, 6.519, 7.754], [5.016, 6.546, 10.879], [10.207, 0.818, 5.345], [3.209, 9.513, 6.216], [6.02, 4.307, 10.631], [10.163, 9.11, 11.559], [9.328, 10.124, 12.433], [0.842, 5.542, 12.143], [9.035, 1.144, 9.244], [2.65, 5.409, 5.419], [6.499, 6.269, 8.388], [6.366, 1.956, 9.75], [4.184, 0.282, 5.841], [2.167, 3.931, 5.96], [1.001, 5.608, 9.492], [8.343, 9.506, 7.858], [10.048, 2.59, 7.293], [8.795, 6.974, 10.016], [1.45, 8.528, 17.348], [9.527, 10.202, 8.755], [9.141, 5.471, 10.476], [0.786, 3.398, 5.257], [2.383, 9.946, 11.902], [1.391, 2.499, 14.878], [10.259, 9.549, 10.004], [3.095, 9.432, 10.536], [0.167, 5.002, 10.798], [2.064, 4.099, 7.595], [3.973, 9.377, 9.179], [9.936, 3.673, 17.478], [1.741, 9.798, 5.621], [7.14, 3.142, 10.474], [8.673, 8.107, 7.063], [3.147, 9.31, 7.819], [9.606, 7.631, 11.301], [3.985, 4.449, 12.329], [5.96, 7.117, 9.661], [3.262, 2.797, 5.556], [2.335, 5.307, 8.665], [7.327, 7.583, 10.356], [1.637, 0.868, 11.8], [3.481, 9.629, 14.721], [0.213, 3.512, 14.503], [0.245, 10.005, 6.155], [4.012, 2.719, 23.852], [5.174, 2.597, 20.228], [2.888, 2.109, 18.729], [1.57, 2.718, 23.913], [3.972, 0.789, 19.821], [2.719, 4.468, 23.487], [9.22, 7.967, 21.899], [3.405, 7.718, 16.796], [0.131, 6.217, 22.389], [9.26, 9.723, 23.849], [2.813, 7.003, 18.946], [5.074, 3.59, 17.554], [2.3, 8.488, 14.979], [4.812, 8.509, 17.929], [2.11, 2.724, 16.314], [9.26, 2.722, 23.851], [6.818, 2.72, 23.906], [2.718, 0.967, 23.486], [6.499, 0.97, 22.088], [10.367, 9.504, 20.058], [7.965, 4.469, 23.48], [0.653, 9.871, 15.956], [1.57, 9.716, 23.912], [0.133, 2.719, 22.383], [9.222, 0.976, 21.895], [9.1, 10.345, 18.636], [0.986, 2.507, 18.203], [0.321, 0.667, 17.627], [8.083, 5.059, 19.474], [7.215, 4.656, 14.593], [2.719, 7.966, 23.489], [5.62, 1.289, 15.504], [4.161, 1.971, 16.658], [5.381, 6.22, 22.379], [6.495, 4.47, 22.089], [7.966, 7.969, 23.481], [1.533, 4.475, 18.715], [8.994, 4.002, 15.64], [3.972, 0.97, 21.901], [7.613, 8.953, 18.756], [6.819, 6.22, 23.904], [4.012, 9.722, 23.858], [6.046, 5.221, 16.174], [3.97, 7.974, 21.902], [1.001, 8.028, 19.283], [7.968, 0.97, 23.478], [1.247, 0.969, 22.097], [0.134, 9.717, 22.382], [0.24, 6.366, 20.329], [10.04, 4.697, 19.432], [2.722, 9.572, 19.764], [5.381, 2.719, 22.38], [5.461, 6.47, 20.189], [9.751, 7.162, 18.255], [9.09, 9.587, 16.73], [1.245, 4.47, 22.101], [1.572, 6.217, 23.919], [4.015, 6.22, 23.855], [5.318, 9.792, 20.318], [6.82, 9.72, 23.907], [4.244, 5.998, 16.809], [4.71, 3.951, 14.866], [9.216, 4.476, 21.896], [3.968, 4.474, 21.899], [9.26, 6.219, 23.86], [7.474, 4.196, 17.043], [1.247, 7.964, 22.1], [9.028, 7.468, 16.415], [5.381, 9.72, 22.383], [4.27, 8.134, 19.828], [8.426, 2.272, 14.66], [6.497, 7.971, 22.09], [6.491, 2.694, 13.978], [2.991, 0.298, 15.752], [10.477, 2.798, 20.02], [2.665, 5.675, 14.398], [6.283, 9.849, 17.007], [6.929, 3.125, 18.887], [7.098, 7.009, 16.373], [0.854, 6.777, 13.896], [3.808, 2.13, 10.204], [3.67, 4.613, 19.292], [2.585, 2.96, 13.76], [2.34, 2.859, 11.408], [7.793, 1.241, 18.397], [4.736, 8.867, 15.419], [4.932, 0.719, 18.007], [10.212, 8.406, 14.949], [7.857, 7.213, 19.97], [0.752, 1.011, 14.644], [9.773, 5.897, 15.374], [9.695, 1.798, 12.682]]}, "structure_after_r2SCAN": {"cell_angstrom": [10.5, 10.5, 29.0], "elements": "O O O O O Si Si O O O O O O O Si O O Si O O O Si Si Si Si O O Si O O O Si O Si O O O O O O O Si O O O Si O Si O O Si Si O O Si O Si O O Si Si O O O Si O Si O O Si O Si O O O O Hf Hf O Hf Hf O O O O O O O O Hf O O Hf Hf O Hf O Hf Hf O O O Hf O Hf Hf O Hf O Hf O O O O Hf O Hf Hf O Hf O Hf O Hf O O O O O O O O O O O O O O O Hf Hf Hf O O Dy O O O Dy Dy O Dy O La O Dy O O O O Dy O O La", "tags": "00010000110000011110000101110100111110010010011010111110110100111001111021121221221111122221212221111121122211212212122211121112221211222121211211111111111111111111", "positions_angstrom": [[8.595, 2.858, 5.081], [7.49, 2.323, 7.391], [4.572, 2.184, 7.675], [3.536, 10.089, 12.982], [8.938, 7.068, 8.332], [7.246, 3.088, 5.982], [4.482, 1.883, 6.086], [7.182, 4.684, 6.264], [7.633, 2.74, 11.876], [4.993, 8.149, 8.986], [0.291, 10.341, 7.745], [3.583, 8.041, 5.629], [9.866, 8.601, 6.039], [5.073, 6.066, 6.193], [10.054, 2.414, 5.683], [0.302, 3.389, 10.79], [1.21, 8.893, 12.169], [4.947, 1.64, 9.154], [3.399, 4.778, 9.818], [5.875, 2.416, 5.402], [7.478, 7.368, 6.231], [3.532, 6.531, 6.233], [8.811, 2.454, 8.313], [3.561, 4.39, 13.857], [6.568, 6.095, 6.768], [8.364, 3.563, 9.381], [5.056, 0.059, 9.065], [4.653, 5.023, 10.852], [2.935, 6.519, 7.754], [5.043, 6.563, 10.863], [10.207, 0.818, 5.345], [3.209, 9.513, 6.216], [6.048, 4.339, 10.507], [10.175, 9.119, 11.555], [9.326, 10.133, 12.407], [0.964, 5.523, 12.041], [9.041, 1.148, 9.247], [2.65, 5.409, 5.419], [6.499, 6.269, 8.388], [6.409, 1.961, 9.714], [4.184, 0.282, 5.841], [2.167, 3.931, 5.96], [0.979, 5.645, 9.428], [8.343, 9.506, 7.858], [10.048, 2.59, 7.293], [8.816, 6.992, 10.025], [1.638, 8.618, 17.18], [9.527, 10.202, 8.755], [9.148, 5.486, 10.488], [0.786, 3.398, 5.257], [2.392, 10.009, 11.811], [1.502, 2.526, 14.728], [10.244, 9.521, 9.988], [3.1, 9.426, 10.474], [0.184, 5.012, 10.744], [2.064, 4.099, 7.595], [4.008, 9.384, 9.15], [10.091, 3.689, 17.322], [1.741, 9.798, 5.621], [7.165, 3.175, 10.405], [8.673, 8.107, 7.063], [3.147, 9.31, 7.819], [9.629, 7.628, 11.325], [4.081, 4.441, 12.259], [5.986, 7.136, 9.65], [3.262, 2.797, 5.556], [2.335, 5.307, 8.665], [7.35, 7.614, 10.342], [1.629, 0.92, 11.655], [3.608, 9.694, 14.56], [0.328, 3.538, 14.341], [0.245, 10.005, 6.155], [4.268, 2.797, 23.622], [5.385, 2.676, 20.012], [3.087, 2.165, 18.516], [1.827, 2.797, 23.683], [4.194, 0.848, 19.607], [2.976, 4.546, 23.257], [9.476, 8.046, 21.668], [3.565, 7.782, 16.606], [0.388, 6.295, 22.158], [9.517, 9.801, 23.619], [3.03, 7.078, 18.745], [5.265, 3.659, 17.381], [2.454, 8.527, 14.803], [4.985, 8.6, 17.691], [2.244, 2.782, 16.139], [9.516, 2.8, 23.621], [7.075, 2.798, 23.676], [2.975, 1.046, 23.256], [6.756, 1.048, 21.858], [10.574, 9.598, 19.85], [8.222, 4.548, 23.25], [0.785, 9.922, 15.802], [1.827, 9.794, 23.681], [0.39, 2.798, 22.152], [9.479, 1.054, 21.665], [9.261, 10.418, 18.444], [1.168, 2.553, 18.028], [0.48, 0.721, 17.446], [8.313, 5.149, 19.268], [7.325, 4.707, 14.435], [2.975, 8.045, 23.258], [5.763, 1.316, 15.335], [4.321, 2.041, 16.491], [5.638, 6.298, 22.148], [6.752, 4.548, 21.859], [8.223, 8.047, 23.25], [1.706, 4.526, 18.495], [9.129, 4.052, 15.511], [4.228, 1.048, 21.671], [7.777, 9.034, 18.548], [7.076, 6.299, 23.674], [4.269, 9.8, 23.628], [6.2, 5.3, 16.011], [4.227, 8.052, 21.672], [1.227, 8.125, 19.109], [8.225, 1.048, 23.248], [1.504, 1.047, 21.867], [0.391, 9.796, 22.152], [0.485, 6.433, 20.103], [10.255, 4.747, 19.278], [2.946, 9.636, 19.574], [5.638, 2.798, 22.15], [5.719, 6.557, 19.956], [9.92, 7.302, 18.08], [9.215, 9.679, 16.521], [1.502, 4.549, 21.871], [1.829, 6.296, 23.689], [4.271, 6.298, 23.625], [5.548, 9.865, 20.091], [7.076, 9.799, 23.676], [4.398, 6.066, 16.6], [4.803, 3.924, 14.771], [9.473, 4.554, 21.666], [4.225, 4.552, 21.668], [9.517, 6.297, 23.63], [7.64, 4.308, 16.89], [1.504, 8.042, 21.87], [9.159, 7.546, 16.26], [5.637, 9.799, 22.153], [4.514, 8.203, 19.595], [8.524, 2.328, 14.555], [6.754, 8.049, 21.86], [6.59, 2.738, 13.858], [3.128, 0.35, 15.606], [10.718, 2.842, 19.855], [2.771, 5.665, 14.304], [6.457, 9.912, 16.754], [7.131, 3.22, 18.714], [7.229, 7.095, 16.209], [0.972, 6.776, 13.801], [3.876, 2.113, 10.219], [3.859, 4.671, 19.099], [2.691, 2.957, 13.616], [2.364, 2.924, 11.323], [7.998, 1.344, 18.22], [4.895, 8.947, 15.195], [5.143, 0.791, 17.803], [10.356, 8.432, 14.801], [8.093, 7.301, 19.765], [0.87, 1.043, 14.489], [9.896, 5.939, 15.243], [9.758, 1.807, 12.593]]}, "notes_on_the_results": {"known_limit": "Where our DFT code holds a lanthanide's 4f shell in the core, it uses pslibrary's PAW files with an added f projector. That projector was set by agreement with VASP, so a repeat in VASP isn't wholly independent. "}, "run_times": ["melt and quench of 2 cells with the learned potential PET-MAD, 64 runs (164 atoms): 2,496 to 7,906 s each on 4 vCPUs (AMD EPYC, Intel Xeon).", "r²SCAN relaxation in our DFT code, 128 runs (164 atoms): 144 to 1,318 s each on 16 vCPUs (AMD EPYC, Intel Xeon).", "HSE06 single point in our DFT code, 4 runs (164 atoms): 440 to 667 s each on 16 vCPUs (AMD EPYC)."]}